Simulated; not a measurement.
{"step": "MoOBr2* → MoBr2* + O*", "face": "Mo₅Si₃(110)", "about": "Part of a network of reactions for the thermal atomic layer deposition of Mo5Si3 on itself. The slab was cut from the crystal at rev-vdW-DF2's lattice (a = 9.661, c = 4.905 Å), and is 6.8 Å thick, with its lowest 39% of atoms held and Si outermost. In rev-vdW-DF2 it had the lowest surface energy of 18 endings of 3 low-index faces that aren't polar, each in its smallest cell, at chemical potentials midway between those of the film's equilibria with its two neighbouring solids. In rev-vdW-DF2's tests of this slab with Cl, CO and an adatom, a finer k-mesh than the energies' moved an energy of adsorption by up to 0.01 eV (0.7%), a wider cell (where the site was the same) by 0.010 eV (0.5%), and more held layers by 0.11 eV (5.8%), where the percentages are of those energies' mean size.", "method": "Plane-wave PAW DFT in our DFT code. rev-vdW-DF2 made the structures and vibrations, from starts that learned potentials proposed, and r²SCAN+rVV10, optB88-vdW and RPBE are single points on those structures. optB88-vdW is close kin to rev-vdW-DF2, so their agreement shows little, and RPBE has no dispersion, so it binds large fragments too weakly. A star marks what is adsorbed. Each fragment is alone in its cell on a clean face, where a film that grows is crowded and rough. Energies are electronic, with no zero-point energy unless they say so. The slab is Mo30Si24, with its lowest 21 atoms held, in a cell of 1.01 nm² by 22.5 Å, with a dipole correction. Its k-mesh is 2×2 shifted for structures and 3×3 for energies, which are extrapolated from a Gaussian smearing of 0.2 eV. Each energy had a search for lower electronic states. rev-vdW-DF2's also tested for a magnet, and the other methods have spin only where it found one. Wavenumbers are with the slab held still, so by the reduced mass the stretch of a bond to one of its atoms is too low, by up to about half where that atom is much the lighter. Reactants and products are each at their lowest found, and apart, from runs that aren't among those timed here. Atoms count as bonded within 1.22 times the sum of their covalent radii plus 0.1 Å, and hollows of different stacking aren't told apart.", "search": "The learned potential PET-MAD began 18 scans and 40 guesses with the bonds half made, and refined the lowest, which it also tried at 24 other places. Another learned potential climbed from 32 copies of the lowest tops. DFT tried 3 of the lowest paths, and a lower one may exist. Moves between sites and conformers are taken to be faster than the step. One calculator jumped between all these structures, which is the likely cause of any warning on its trajectory's energy.", "known_errors": ["Against 15 barriers of small molecules on Ru, Rh, Ir and NiAl, derived from measurements (three are those of functionals that match molecular beams, one of them RPBE), the mean absolute error was 0.41 eV (46% of the mean size) in rev-vdW-DF2, 0.50 (55%) in r²SCAN+rVV10, 0.35 (39%) in optB88-vdW and 0.16 (18%) in RPBE. On average rev-vdW-DF2 put the 7 from the gas 0.56 eV (77%) too low, the 5 splittings on the surface 0.29 eV (31%) too low and the 3 recombinations 0.28 eV (22%) too high. In rev-vdW-DF2, 29 differences between them of over 0.2 eV (0.87 on average) were 58% off, and 86% had the right sign. So rev-vdW-DF2 missed our pass mark (0.2 eV and 25%, with differences under 50% off and 85% right in sign). RPBE met it. Trends between faces are barely tested. No measured case had a halogen, a precursor or a large ligand, or was on Mo or a silicide.", "In all 26 whole reactions that were checked against tabulated enthalpies (of metal halides, carbonyls and RuO₄), all four methods put the way from the gaseous precursor to the film too far uphill, by a mean 1.6 to 1.9 eV a molecule (47% to 57% of the mean size). Their spread doesn't show this error, and how it's shared among the steps is unknown.", "A random 162 steps were searched again on PET-MAD alone, about three times as hard and from another seed. In rev-vdW-DF2 its top was over 0.1 eV lower (about 14% of a typical barrier) in 24, and that much higher in 11. Only 10 of the lower ones were converged saddles that lead to the products, and those were at most 0.5 eV lower.", "As a test of the program alone, VASP made r²SCAN+rVV10 single points on the same structures for 1099 steps of smaller fragments without spin. Its barriers differed from our DFT code's by a mean 0.004 eV (0.6% of their mean size), and by at most 0.03."], "outcome": "The top is a saddle that was converged on DFT's forces, with a negative curvature along its mode. DFT relaxations from its two sides gave the structures before and after it. Those could stop at 0.05 eV/Å, so either may be a shelf and no true minimum.", "top_above_the_reactants_eV": {"rev-vdW-DF2": 0.19, "r²SCAN+rVV10": 0.26, "optB88-vdW": 0.13, "RPBE": -0.07, "range": "0.33 eV, 203% of their mean size (0.13 eV without RPBE)"}, "reaction_energy_eV": {"rev-vdW-DF2": -0.73, "r²SCAN+rVV10": -0.8, "optB88-vdW": -0.74, "RPBE": -0.67, "range": "0.13 eV, 18% of their mean size (0.07 eV without RPBE)", "signs": "agree"}, "rates": {"about": "By transition-state theory, at kT/h over the highest in free energy of the top and the two sides, with no tunnelling, diffusion or count of equivalent paths. Where two fragments meet, a constant is per site, and is to be multiplied by both coverages. The adsorbate's atoms vibrate harmonically on a rigid slab, with imaginary modes and those under 50 cm⁻¹ raised to that, which understates the entropy of what is loosely bound.", "°C": [200, 300, 400], "forward": {"rev-vdW-DF2_zero_point_change_to_the_top_eV": -0.03, "rev-vdW-DF2_prefactor_over_the_top_at_300_°C_per_s": "1.2e+13", "log10_rate_constant_per_s": {"rev-vdW-DF2": [11.3, 11.6, 11.9], "r²SCAN+rVV10": [10.6, 11.0, 11.4], "optB88-vdW": [12.0, 12.2, 12.4], "RPBE": [13.0, 13.1, 13.1], "range": [2.4, 2.1, 1.7], "range_without_RPBE": [1.4, 1.2, 1.0]}}, "backward": {"rev-vdW-DF2_zero_point_change_to_the_top_eV": -0.02, "rev-vdW-DF2_prefactor_over_the_top_at_300_°C_per_s": "1.4e+13", "log10_rate_constant_per_s": {"rev-vdW-DF2": [3.6, 5.3, 6.5], "r²SCAN+rVV10": [2.1, 4.0, 5.4], "optB88-vdW": [4.2, 5.8, 6.9], "RPBE": [5.9, 7.2, 8.1], "range": [3.8, 3.2, 2.7], "range_without_RPBE": [2.1, 1.8, 1.5]}}}, "in_rev-vdW-DF2": {"apart": {"MoOBr2*": "Mo to 3 Mo and 3 Si; Br to 2 Mo (×2); O to 1 Si", "MoBr2*": "Mo to 3 Mo and 3 Si; Br to 2 Mo (×2)", "O*": "O to 2 Mo and 1 Si"}, "along_the_path": {"before": {"eV_against_the_top_on_the_structures_mesh": -0.04, "parting_Mo1–O4_Å": 2.28, "bonded": "Mo to 3 Mo and 3 Si; Br to 2 Mo; O to 2 Mo"}, "top": {"eV_against_the_top_on_the_structures_mesh": 0.0, "parting_Mo1–O4_Å": 2.79, "bonded": "Mo to 3 Mo and 3 Si; Br to 2 Mo; O to 2 Mo"}, "after": {"eV_against_the_top_on_the_structures_mesh": -0.03, "parting_Mo1–O4_Å": 3.29, "bonded": "Mo to 3 Mo and 3 Si; Br to 2 Mo; O to 2 Mo"}}, "at_the_top": {"bonds_to_the_slab_Å": {"Mo1–Si(s)": [2.43, 2.44, 2.44], "Mo1–Mo(s)": [2.93, 2.99, 3.03], "Br3–Mo(s)": [2.62, 2.7], "O4–Mo(s)": [1.93, 1.98]}, "own_bonds_Å": {"Mo1–Br2": 2.45, "Mo1–Br3": 2.86}, "bader_charge_e": -1.25, "bader_charges_e": {"Mo1": 0.6, "Br2": -0.45, "Br3": -0.43, "O4": -0.96}, "work_function_eV": {"clean": 4.92, "with_it": 5.41}, "d_band_centre_of_the_bonded_atoms_when_clean_eV": -0.34, "largest_move_of_a_slab_atom_Å": 0.21, "wavenumbers_cm-1": "37 44 79 93 99 126 146 167 208 285 351 561", "structure_Å": "Mo1 0.00 0.00 0.81; Br2 -0.41 0.41 3.19; Br3 0.70 -2.71 1.39; O4 -2.75 0.40 0.55; Mo(s) 0.64 0.66 -2.03; Si(s) -0.96 -1.23 -1.06; Mo(s) -1.89 1.50 -0.85; Mo(s) 1.69 -1.85 -0.88; Si(s) 2.24 0.61 0.10; Si(s) 0.47 2.28 0.09; Mo(s) -0.14 -3.84 -0.92; Mo(s) -3.76 -0.44 -0.86"}}, "notes": ["In RPBE the top lies below the reactants or the products, so the barrier is only the rise to the higher of those."], "doubts": ["Some of these results are doubtful; see the notes after them."], "notes_on_the_results": {"doubts": ["On a rigid slab the saddle has no imaginary mode, so its lowest one is left out of the rates."]}, "run_times": ["a search for a fragment's poses with the learned potential PET-MAD (58 atoms): 267 s on 16 vCPUs (Intel Xeon).", "a search for a step's saddles with the learned potential PET-MAD (58 atoms): 962 s on 16 vCPUs (AMD EPYC).", "rev-vdW-DF2 search for a saddle and its ends in our DFT code, with the learned potential PET-MAD choosing the steps, 2 runs (58 atoms): 446 to 1,522 s each on 16 vCPUs (AMD EPYC, Intel Xeon).", "rev-vdW-DF2 relaxation of a slab in our DFT code (54 atoms): 20 s on 16 vCPUs (AMD EPYC).", "rev-vdW-DF2 single point on a slab in our DFT code, with a search for lower electronic states, 3 runs (54 to 58 atoms): 14 to 266 s each on 16 vCPUs (AMD EPYC, Intel Xeon).", "r²SCAN+rVV10 single point on a slab in our DFT code, with a search for lower electronic states, 2 runs (54 to 58 atoms): 71 to 105 s each on 16 vCPUs (AMD EPYC, Intel Xeon).", "optB88-vdW single point on a slab in our DFT code, with a search for lower electronic states, 2 runs (54 to 58 atoms): 19 to 62 s each on 16 vCPUs (AMD EPYC, Intel Xeon).", "RPBE single point on a slab in our DFT code, with a search for lower electronic states, 2 runs (54 to 58 atoms): 16 to 30 s each on 16 vCPUs (AMD EPYC, Intel Xeon).", "searches for saddles and their ends with a learned potential, and not DFT (58 atoms): 25 s on one shared H100.", "rev-vdW-DF2 force constants of an adsorbate by finite differences in our DFT code (58 atoms): 1,061 s on 16 vCPUs (Intel Xeon)."]}